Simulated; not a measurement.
{"material": "amorphous Si₈₀B₂₀ oxynitride with 69% N", "nominal_atomic_percent": {"B": 8.29, "N": 40.4, "O": 18.15, "Si": 33.16}, "how_its_cells_were_made": "The learned potential PET-MAD-S 1.6 cooled 6 melts of about 99 atoms (starting temperature 3900 to 4300 K) at 110 to 120 K/ps, with its pressure corrected to DFT's, to 45% of their starting temperature, and then to 300 K in a few ps. VASP, in r²SCAN+rVV10 without spin, then relaxed each glass's atoms and volume at 0 K. Springs kept the hot anions from pairing. So fast a quench leaves more disorder than a real glass has, and the composition may really crystallise or unmix.", "caution": "Some of these results are doubtful; see the notes after them.", "cell": "Number 2 of 6. One cell's values scatter about the glass's.", "atoms_in_the_cell": {"B": 8, "N": 40, "O": 18, "Si": 33}, "structure": {"method": "A learned potential's quench, last relaxed in r²SCAN+rVV10 by our DFT code.", "cubic_cell_side_angstrom": 10.236, "positions_angstrom": {"B": [[5.72, 9.95, 9.41], [2.85, 5.78, 2.95], [7.72, 9.16, 0.53], [4.01, 7.97, 10.06], [4.87, 3.46, 7.46], [4.95, 6.79, 1.88], [9.76, 7.73, 3.19], [9.49, 0.61, 8.1]], "N": [[2.51, 8.29, 0.27], [4.91, 9.18, 0.13], [4.08, 6.49, 3.02], [8.65, 3.99, 7.74], [6.33, 10.17, 5.7], [7.12, 10.19, 9.91], [4.18, 7.35, 8.49], [8.68, 6.97, 2.92], [10.0, 9.47, 8.15], [2.55, 2.67, 5.14], [5.89, 5.36, 4.89], [0.04, 3.31, 5.27], [2.42, 0.92, 9.95], [1.56, 7.53, 6.95], [9.44, 6.59, 8.47], [7.07, 7.89, 4.82], [8.66, 5.74, 5.94], [4.2, 7.75, 5.61], [0.38, 8.67, 3.51], [0.99, 4.87, 6.87], [4.03, 0.4, 5.5], [2.72, 9.47, 7.76], [0.49, 0.29, 1.11], [8.16, 7.97, 10.05], [8.0, 9.47, 1.96], [5.06, 0.41, 8.29], [8.63, 5.12, 0.79], [9.97, 1.69, 8.91], [8.5, 1.95, 1.34], [5.12, 3.01, 3.71], [6.66, 6.29, 7.3], [0.71, 3.21, 0.65], [9.64, 1.04, 3.66], [2.84, 5.03, 4.36], [1.18, 0.1, 5.79], [2.03, 5.56, 1.8], [5.48, 9.18, 3.17], [6.39, 6.93, 2.05], [3.11, 2.99, 2.28], [5.57, 1.27, 1.41]], "O": [[5.68, 5.32, 9.45], [7.73, 2.96, 4.7], [7.61, 8.62, 7.44], [0.23, 7.2, 0.79], [4.33, 6.84, 0.69], [7.2, 4.46, 2.82], [5.45, 3.77, 1.09], [9.08, 9.46, 5.54], [2.79, 1.74, 7.43], [7.24, 2.56, 9.46], [9.65, 3.71, 2.89], [4.84, 3.01, 8.74], [8.37, 1.14, 7.41], [4.46, 4.78, 7.22], [3.23, 10.13, 2.09], [5.39, 2.59, 6.52], [3.16, 4.12, 10.13], [1.66, 5.99, 9.32]], "Si": [[9.18, 6.59, 0.08], [7.07, 1.49, 0.48], [3.46, 3.35, 3.92], [1.78, 6.8, 0.53], [0.98, 6.24, 7.87], [0.84, 1.59, 10.21], [6.48, 3.9, 4.15], [7.59, 9.13, 5.9], [5.19, 6.05, 8.1], [2.11, 9.86, 0.89], [8.15, 5.63, 7.64], [4.82, 2.64, 2.06], [4.83, 9.93, 1.73], [9.26, 0.49, 2.06], [2.56, 1.13, 5.91], [8.77, 8.33, 8.49], [0.04, 9.94, 4.56], [9.26, 2.66, 4.08], [4.99, 9.33, 4.85], [4.75, 4.1, 9.93], [1.16, 9.22, 7.16], [7.07, 8.24, 3.01], [3.31, 0.62, 8.53], [7.1, 6.36, 5.58], [3.31, 7.98, 7.18], [9.36, 3.53, 1.31], [1.61, 4.04, 5.49], [9.61, 4.38, 6.34], [2.17, 3.94, 1.17], [8.48, 2.47, 8.43], [5.32, 0.92, 6.61], [4.38, 6.24, 4.69], [7.7, 5.82, 2.14]]}}, "density": {"method": "The volume that VASP's r²SCAN+rVV10 gave after the learned potential's quench.", "known_error": "It was 4% from the measured density (root mean square) in 45 oxide glasses and dense films.", "g_per_cm3": 2.88}, "thermal_conductivity": {"method": "Calculated by the harmonic theory of Allen and Feldman, in r²SCAN+rVV10 without spin, by our plane-wave PAW DFT code. That relaxed the cell's atoms again at its volume, to 0.003 eV/Å, and found its force constants by perturbation theory, at 500 eV and Γ. They were interpolated to 4×4×4 wavevectors, with the long-ranged forces of the Born charges. A mode's diffusivity sums its couplings to the others by the heat flux, and we gave that sum's delta function a Gaussian's standard deviation of 1.9 meV, which is four spacings of the lower half of the modes. The modes have Bose–Einstein statistics, and the structure is frozen at every temperature. Anharmonicity, the long free paths of sound waves, any electrons' heat and a film's interfaces are left out.", "known_error": "It usually reads low, and it failed its check on films. For about 55 bulk oxide glasses at room temperature, it gave a median 0.8 of the measured value, and 0.65 to 1.1 for eight in ten. About a quarter of those were measured as diffusivities, which we multiplied by our own heat capacities. For 19 oxide and nitride films the median was 0.8 too, but that range was 0.5 to 1.6, and it predicted the changes between one laboratory's films no better than assuming none. In–Zn and In–Ga–Zn oxides read 0.45 to 0.75, and no oxide of Hf or Zr could be checked. Other temperatures are nearly unchecked, and the cold values can be much lower still, as Si₃N₄'s was at 100 K.", "cautions": ["Some of these results are doubtful; see the notes after them."], "at_300_k_w_per_m_k": 1.24, "along_x_y_and_z_at_300_k_w_per_m_k": [1.23, 1.29, 1.21], "by_temperature_w_per_m_k": {"100 K": 0.46, "150 K": 0.737, "200 K": 0.954, "250 K": 1.12, "300 K": 1.24, "400 K": 1.41, "500 K": 1.52, "600 K": 1.59}, "notes_on_the_results": {"cautions": ["In this cell, halving or doubling the Gaussian changes the value at 100 K by 16%."]}}, "dielectric_response": {"method": "Perturbation theory in r²SCAN+rVV10 by our DFT code, on a shifted 2×2×2 mesh, with the ions' part from the harmonic modes at Γ. One soft mode can dominate that part in a cell.", "known_error": "These weren't themselves checked against measurements. In 356 oxide cells both constants were a median 2% above those of a method in VASP, whose static constant erred by about 25% against measured oxides. That one was 1.6 to 1.8 times too high for five of nine films with much La or Zr, and only 0.4 to 0.6 of the four highest measured constants, those of Nb₂O₅, SrTa₂O₆, LaLuO₃ and a bismuth borate.", "electronic_dielectric_constant": 3.61, "static_dielectric_constant": 7.17, "mean_born_charges_e": {"B": 2.15, "N": -2.29, "O": -1.88, "Si": 3.28}}, "notes_on_the_results": {"caution": ["In this cell, as last relaxed in r²SCAN+rVV10 by our DFT code, boron has only two neighbours within 2 Å at 1 of 8 sites. The learned potential's fast quench often leaves such atoms, which a real glass needn't have. In r²SCAN+rVV10, cells with them typically have a harmonic mode at 1,800 to 2,100 cm⁻¹, which cells without them lack."]}, "run_times": ["r²SCAN+rVV10 relaxation, perturbation theory with a field and Allen–Feldman sums in our DFT code (99 atoms): 353 s on 16 vCPUs (AMD EPYC)."]}